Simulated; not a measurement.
{"formula": "CaCuP", "space_group": "P6_3/mmc", "property": "plasma frequency and Fermi velocity", "method": {"name": "r²SCAN", "program": "The DFT code and BoltzTraP2 26.3.1", "known_error": "In our tests on 28 metals, its plasma frequencies missed the measured ones by 13% in the median and were mostly too high, most of all in the magnets Fe and FeSn, at 1.7 and 2.6 times the measured."}, "notes": ["BoltzTraP2 interpolated the bands from 392 irreducible k-points. The sums over the Fermi surface are at 300 K, without spin–orbit coupling. The plasma frequency is Drude's, unscreened. All electrons are taken to have one mean free path λ, which isn't calculated. Correlations that make electrons heavier are left out."], "caution": "Some of these results are doubtful; see the notes after them.", "structure": {"cell": {"a": 4.01, "c": 7.894}, "sites": [["Ca", "2a", 0, 0, 0], ["Cu", "2c", "1/3", "2/3", 0.25], ["P", "2d", "1/3", "2/3", 0.75]], "relaxed_in": "r²SCAN", "starting_structure": "a calculated one from the Materials Project"}, "values": {"plasma_frequency_eV": 0.5, "rms_fermi_velocity_1e5_m_per_s": 2.38, "resistivity_times_mean_free_path_1e-16_ohm_m2": 563, "lowest_plasma_frequency_eV": 0.31, "highest_plasma_frequency_eV": 0.57, "resistivity_times_mean_free_path_along_best_axis_1e-16_ohm_m2": 458, "resistivity_times_mean_free_path_along_worst_axis_1e-16_ohm_m2": null}, "ground_state": {"method": "r²SCAN", "program": "dft", "energy_above_hull_meV_per_atom": 0, "magnetic_order": "none"}, "notes_on_the_results": {"notes": ["The plasma frequency is 0.57 eV in the ab plane and 0.31 along c, with a root mean square of 0.50.", "The resistivity times λ is 458 × 10⁻¹⁶ Ω m² in the ab plane and 1000 along c, with a harmonic mean of 563. A product of over 999 isn't given as a value, since it is only rough, and the k-mesh's noise can make it far too low.", "In this method it has few carriers, whose number rests on a slight overlap of the bands, so these figures are only rough.", "The remaining notes are on the crystal's structure and ground state.", "The ground state's bands, in r²SCAN, touch or overlap only slightly, and that functional can close a real gap."]}, "run_times": {"this_property": ["r²SCAN single point with band energies, 4 runs (6 atoms, 500 k-points): from 6 s (bands at 150 k-points) to 21 s (bands at 320 k-points) on 4 vCPUs, summing to 49 s.", "r²SCAN single point with band energies (6 atoms, 500 k-points, bands at 392 k-points): 7 s on 16 vCPUs (Intel Xeon).", "BoltzTraP2, band interpolation and Boltzmann transport, 3 runs (6 atoms, 6 bands): from 3 s (76 irreducible k-points) to 4 s (392 irreducible k-points) on 4 vCPUs (Intel Xeon), summing to 10 s.", "Together these used 5.8 vCPU-minutes."]}}